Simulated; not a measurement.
{"formula": "TaNi14Cu", "space_group": "P4/mmm", "property": "relaxed structure and formation energy", "method": {"name": "r²SCAN", "program": "dft", "known_error": "On magnetic metals in our tests, it missed measured formation enthalpies by 0.08 eV per atom and volumes by 2% on average. Its competing phases and elements may have used any of our builds. Put on one zero, their energies agreed within 0.13 meV per atom in nine of ten, but about one magnetic run in fifty ended in another state."}, "notes": ["A learned potential took the relaxation's first steps, and DFT finished it. No distortion of lower symmetry was looked for, except any that an order of spins or orbitals brings, so the crystal may be unstable against one.", "The values with spin–orbit coupling rest on a further run, with no atom moved and the spins started along c. All the others leave it out.", "The hull is built from a list of measured and predicted phases of these elements, in the same method. Most of those were relaxed by a learned potential and then loosely by DFT, which in a few left the potential's cell as it was.", "In our tests the cohesive energies of 22 transition metals missed by 0.4 eV per atom on average, and a compound carries its elements' errors in proportion.", "The states at the Fermi level are averaged over about 0.1 eV.", "A label such as Ni1 counts that element's sites, in the structure's order.", "The formation energy is relative to bcc Ta, ferromagnetic fcc Ni and fcc Cu.", "Our list of phases has no other structure of this formula, so none was compared.", "r²SCAN can give a metal moments that are too large, or that the real one lacks, and can choose the wrong order."], "caution": "Some of these results are doubtful; see the notes after them.", "structure": {"cell": {"a": 4.997, "c": 7.032}, "sites": [["Ta", "1a", 0, 0, 0], ["Ni", "1b", 0, 0, 0.5], ["Ni", "1d", 0.5, 0.5, 0.5], ["Ni", "2e", 0, 0.5, 0.5], ["Ni", "2f", 0, 0.5, 0], ["Ni", "8r", 0.2523, 0.2523, 0.2568], ["Cu", "1c", 0.5, 0.5, 0]], "relaxed_in": "r²SCAN", "before_relaxation": {"source": "a calculated one from the Alexandria database", "space_group": "P4/mmm", "cell": {"a": 5.055, "c": 7.104}, "sites": [["Ta", "1a", 0, 0, 0], ["Ni", "1b", 0, 0, 0.5], ["Ni", "1d", 0.5, 0.5, 0.5], ["Ni", "2e", 0, 0.5, 0.5], ["Ni", "2f", 0, 0.5, 0], ["Ni", "8r", 0.2519, 0.2519, 0.2563], ["Cu", "1c", 0.5, 0.5, 0]]}}, "values": {"formation_energy_eV_per_atom": -0.031, "energy_above_hull_meV_per_atom": 54, "cohesive_energy_eV_per_atom": 4.84, "band_gap_eV": 0.0, "states_at_fermi_level_per_eV_per_atom": 1.12, "unenhanced_sommerfeld_coefficient_mJ_per_K2_per_mol_of_atoms": 2.64, "density_g_per_cm3": 10.08, "volume_Å3_per_atom": 10.97, "magnetic_order": "ferromagnetic", "kind_of_order_is_decided_in_this_method": false, "net_moment_μB_per_formula_unit": 7.38, "formation_energy_with_spin_orbit_eV_per_atom": -0.033, "band_gap_with_spin_orbit_eV": 0.0, "states_at_fermi_level_with_spin_orbit_per_eV_per_atom": 1.1, "dimensions_of_bonding": 3, "is_polar": false, "nearest_neighbours_Å": {"Ni–Ni": 2.45, "Ni–Cu": 2.5, "Ta–Ni": 2.5}, "neighbours": {"Ta": "12 Ni (4 at 2.50 and 8 at 2.54 Å) [cuboctahedron]", "Ni1, Ni2 and Ni3": "12 Ni at 2.45 to 2.50 Å [cuboctahedron]", "Ni4": "2 Ta at 2.50 Å, 2 Cu at 2.50 Å and 8 Ni at 2.53 Å [cuboctahedron]", "Ni5": "10 Ni at 2.45 to 2.53 Å, 1 Cu at 2.51 Å and 1 Ta at 2.54 Å [cuboctahedron]", "Cu": "12 Ni (4 at 2.50 and 8 at 2.51 Å) [cuboctahedron]"}, "shortest_distances_of_other_pairs_Å": {"Ta–Cu": 3.53}, "lowest_mixture_of_other_formulas": [{"formula": "Ni", "share_of_atoms": 0.688}, {"formula": "TaNi3", "space_group": "I4/mmm", "share_of_atoms": 0.25, "formation_energy_eV_per_atom": -0.341, "structure_is_from": "the Materials Project"}, {"formula": "Cu", "share_of_atoms": 0.062}], "energy_above_that_mixture_meV_per_atom": 54}, "notes_on_the_results": {"notes": ["The magnetic order is undecided, since the lowest states are too close to rank with confidence."]}, "run_times": {"relaxation_and_ground_state": ["The learned potential PET-OMat, first guess at the structure, which DFT may not use (16 atoms): 14 s on 4 vCPUs (AMD EPYC).", "r²SCAN single point, 12 runs (16 atoms): from 13 s (245 k-points, light settings) to 50 s (245 k-points, spin-polarised, light settings) on 4 vCPUs, summing to 7.3 min.", "r²SCAN single point, 4 runs (spin-polarised): from 50 s (16 atoms, 1,210 k-points) to 3.0 min (32 atoms, 588 k-points) on 16 vCPUs (Intel Xeon), summing to 6.2 min.", "r²SCAN relaxation, 3 runs: from 19 s (16 atoms, 216 k-points, spin-polarised, 5 steps) to 2.5 min (32 atoms, 128 k-points, spin-polarised, 5 steps) on 16 vCPUs (Intel Xeon), summing to 3.4 min.", "r²SCAN single point with band energies (16 atoms, 1,176 k-points, bands at 144 k-points, spin-polarised): 1.7 min on 16 vCPUs (Intel Xeon).", "r²SCAN single point with density of states (16 atoms, 108 k-points, 864-point k-mesh for the density of states, spin-polarised): 23 s on 16 vCPUs (Intel Xeon).", "r²SCAN+SOC single point with density of states (16 atoms, 108 k-points, 864-point k-mesh for the density of states): 92 s on 16 vCPUs (Intel Xeon).", "Together these used 4.0 vCPU-hours."]}}